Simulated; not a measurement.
{"formula": "Mn2NiPd8", "space_group": "C2/m", "property": "relaxed structure and formation energy", "method": {"name": "r²SCAN", "program": "dft", "known_error": "On magnetic metals in our tests, it missed measured formation enthalpies by 0.08 eV per atom and volumes by 2% on average. Its competing phases and elements may have used any of our builds. Put on one zero, their energies agreed within 0.13 meV per atom in nine of ten, but about one magnetic run in fifty ended in another state."}, "notes": ["A learned potential took the relaxation's first steps, and DFT finished it. No distortion of lower symmetry was looked for, except any that an order of spins or orbitals brings, so the crystal may be unstable against one.", "The hull is built from a list of measured and predicted phases of these elements, in the same method. Most of those were relaxed by a learned potential and then loosely by DFT, which in a few left the potential's cell as it was.", "In our tests the cohesive energies of 22 transition metals missed by 0.4 eV per atom on average, and a compound carries its elements' errors in proportion.", "The states at the Fermi level are averaged over about 0.1 eV.", "A label such as Pd1 counts that element's sites, in the structure's order.", "The formation energy is relative to antiferromagnetic δ-Mn (lower in r²SCAN than its usual form), ferromagnetic fcc Ni and fcc Pd (ferromagnetic in r²SCAN, unlike the real metal; the moments lower that metal by about 10 meV per Pd atom).", "Our list of phases has no other structure of this formula, so none was compared.", "r²SCAN can give a metal moments that are too large, or that the real one lacks, and can choose the wrong order."], "caution": "Some of these results are doubtful; see the notes after them.", "structure": {"cell": {"a": 13.818, "b": 3.953, "c": 6.127, "beta": 106.29}, "sites": [["Mn", "4i", 0.2756, 0, 0.3551], ["Ni", "2a", 0, 0, 0], ["Pd", "4i", 0.0939, 0, 0.4501], ["Pd", "4i", 0.1791, 0, 0.9131], ["Pd", "4i", 0.3601, 0, 0.8107], ["Pd", "4i", 0.456, 0, 0.2686]], "relaxed_in": "r²SCAN", "before_relaxation": {"source": "a calculated one from the Alexandria database", "space_group": "C2/m", "cell": {"a": 13.938, "b": 3.973, "c": 6.195, "beta": 106.36}, "sites": [["Mn", "4i", 0.2766, 0, 0.3514], ["Ni", "2a", 0, 0, 0], ["Pd", "4i", 0.0954, 0, 0.4517], ["Pd", "4i", 0.1777, 0, 0.913], ["Pd", "4i", 0.3583, 0, 0.8076], ["Pd", "4i", 0.4565, 0, 0.2673]]}}, "values": {"formation_energy_eV_per_atom": -0.235, "energy_above_hull_meV_per_atom": 40, "cohesive_energy_eV_per_atom": 4.23, "band_gap_eV": 0.0, "states_at_fermi_level_per_eV_per_atom": 0.59, "unenhanced_sommerfeld_coefficient_mJ_per_K2_per_mol_of_atoms": 1.38, "density_g_per_cm3": 10.54, "volume_Å3_per_atom": 14.6, "magnetic_order": "ferrimagnetic", "kind_of_order_is_decided_in_this_method": false, "net_moment_μB_per_formula_unit": 1.86, "dimensions_of_bonding": 3, "is_polar": false, "nearest_neighbours_Å": {"Mn–Pd": 2.66, "Ni–Pd": 2.67}, "neighbours": {"Mn": "10 Pd at 2.66 to 2.75 Å and 2 Mn at 2.87 Å [cuboctahedron]", "Ni": "12 Pd at 2.67 to 2.78 Å [cuboctahedron]", "Pd1": "1 Ni at 2.70 Å, 3 Mn (2 at 2.72 and 1 at 2.73 Å) and 8 Pd (2 at 2.73, 3 at 2.75 and 3 at 2.83 Å) [cuboctahedron]", "Pd2": "3 Mn (1 at 2.66 and 2 at 2.75 Å), 1 Ni at 2.67 Å and 8 Pd at 2.73 to 2.78 Å [cuboctahedron]", "Pd3": "3 Mn (1 at 2.71 and 2 at 2.72 Å), 7 Pd at 2.72 to 2.75 Å and 2 Ni at 2.78 Å [cuboctahedron]", "Pd4": "1 Mn at 2.69 Å, 9 Pd at 2.72 to 2.83 Å and 2 Ni at 2.75 Å [cuboctahedron]"}, "shortest_distances_of_other_pairs_Å": {"Mn–Ni": 3.82, "Ni–Ni": 3.95}, "lowest_mixture_of_other_formulas": [{"formula": "Mn3Pd11", "space_group": "Cmmm", "share_of_atoms": 0.636, "formation_energy_eV_per_atom": -0.321, "structure_is_from": "our own calculations"}, {"formula": "MnPd5", "space_group": "Cmmm", "share_of_atoms": 0.273, "formation_energy_eV_per_atom": -0.261, "structure_is_by_analogy": true}, {"formula": "Ni", "share_of_atoms": 0.091}], "energy_above_that_mixture_meV_per_atom": 40}, "notes_on_the_results": {"notes": ["The magnetic order is undecided, since the lowest states are too close to rank with confidence.", "In its magnetic order, a distortion shifts atoms by up to 0.01 Å, which is averaged out in the structure that is given."]}, "run_times": {"relaxation_and_ground_state": ["The learned potential PET-OMat, first guess at the structure, which DFT may not use (11 atoms): 7 s on 4 vCPUs (AMD EPYC).", "r²SCAN single point (11 atoms, 72 k-points, spin-polarised): 33 s on 4 vCPUs (Intel Xeon).", "r²SCAN single point, 21 runs (spin-polarised): from 10 s (11 atoms, 288 k-points, light settings) to 4.8 min (22 atoms, 320 k-points) on 16 vCPUs, summing to 19 min.", "r²SCAN relaxation, 5 runs (spin-polarised): from 14 s (11 atoms, 240 k-points, 4 steps) to 89 s (22 atoms, 120 k-points, 5 steps) on 16 vCPUs, summing to 4.2 min.", "r²SCAN single point with band energies (11 atoms, 640 k-points, bands at 404 k-points, spin-polarised): 2.3 min on 16 vCPUs (Intel Xeon).", "Together these used 6.8 vCPU-hours."]}}